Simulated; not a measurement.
{"formula": "InAlS3", "space_group": "P6_1", "property": "orbital make-up of the electronic states", "method": {"name": "r²SCAN, with Löwdin's projections of the states", "program": "our DFT code", "known_error": "In our tests on 61 crystals, our DFT code and VASP agreed within 0.05 eV on a centre and 1 point on a share nine times in ten, but another choice of orbitals often changes a share by 10 to 60% of itself, and typically moves a centre by 0.1 eV, or by 0.3 for an early metal's d and 0.7 for a metal's p."}, "notes": ["Our DFT code projects the states on free atoms' orbitals, made orthogonal by Löwdin's method, and our own script averages over energy, so counts and shares are approximate.", "A shell's centre is the mean energy of the middle 80% of its filled states, over all its element's atoms, and its marks are the means around their 10% and 90% points. Its count includes its share of the bonds, so a formally empty shell has one too.", "Energies are from the valence-band top, and states are counted down to −17 eV. A shell may have gaps between its marks, so its centre is a mean and needn't be a level. Weight in a distant band can pull a mark far out, and the centre too.", "The shares of the highest filled and the lowest empty state are means over any states that are degenerate with them. Those within 0.3 eV can differ, since a flatter band nearby can outweigh that state.", "The rest of the states lies in shells that aren't named, such as most elements' outer s, or in no orbital, as between the atoms.", "These states are calculated without spin–orbit coupling, which would split In 5p.", "The remaining notes are on the crystal's structure and ground state.", "The gap in r²SCAN is typically 20 to 30% too narrow, by our tests."], "structure": {"cell": {"a": 6.777, "c": 17.971}, "sites": [["In", "6a", 0.0001, 0.3331, 0], ["Al", "6a", 0.018, 0.3337, 0.6381], ["S", "6a", 0.0053, 0.2942, 0.5115], ["S", "6a", 0.0306, 0.66, 0.3519], ["S", "6a", 0.0334, 0.3654, 0.1495]], "relaxed_in": "r²SCAN", "starting_structure": "a calculated one from the Materials Project"}, "values": {"filled_shells": {"In 5s": {"electrons_per_atom": 0.9, "centre_eV": -5.5, "lower_mark_eV": -12.1, "upper_mark_eV": -3.1}, "In 5p": {"electrons_per_atom": 1.5, "centre_eV": null, "lower_mark_eV": null, "upper_mark_eV": -1.2}, "Al 3p": {"electrons_per_atom": 1.6, "centre_eV": null, "lower_mark_eV": null, "upper_mark_eV": -1.5}, "S 3p": {"electrons_per_atom": 4.7, "centre_eV": -1.92, "lower_mark_eV": -4.6, "upper_mark_eV": -0.3}}, "shares_within_0.3_eV_of_the_valence_band_top_percent": {"S 3p": 96, "Al 3p": 1, "In 5p": 1, "the rest": 3}, "shares_within_0.3_eV_of_the_conduction_band_bottom_percent": {"In 5s": 44, "S 3p": 32, "Al 3p": 10, "In 5p": 2, "the rest": 12}, "shares_of_the_highest_filled_state_percent": {"S 3p": 96, "Al 3p": 1, "the rest": 2}, "shares_of_the_lowest_empty_state_percent": {"In 5s": 43, "S 3p": 29, "Al 3p": 13, "In 5p": 1, "the rest": 13}}, "ground_state": {"method": "r²SCAN", "program": "our DFT code", "energy_above_hull_meV_per_atom": 0, "magnetic_order": "none"}, "notes_on_the_results": {"notes": ["Part of In 5p lies far down, among the s bands, which pull its lower mark down to −12.2 eV, and can pull its centre too, which comes out at −5.18 eV, so neither is given as a value.", "Part of Al 3p lies far down, among the s bands, which pull its lower mark down to −12.3 eV, and can pull its centre too, which comes out at −5.92 eV, so neither is given as a value."]}, "run_times": {"this_property": ["Our DFT code, r²SCAN single point with density of states (30 atoms, 75 k-points, 400-point k-mesh for the density of states): 1.7 min on 16 vCPUs (AMD EPYC)."]}}